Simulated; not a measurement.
{"formula": "La2Si2O7", "space_group": "C2/m", "property": "Seebeck coefficient against doping and temperature", "of": {"carriers": "electrons"}, "method": {"name": "Boltzmann equation at a constant relaxation time, on HSE06's bands with spin–orbit coupling, as our own script fitted them to its levels and r²SCAN's", "program": "The DFT code and BoltzTraP2 26.3.1", "known_error": "In our only tests with gaps over 1 eV in r²SCAN, on three oxides and TiCoSb, whose gaps reach 2.2 eV, it fell short of all 14 measured coefficients, typically by a third."}, "notes": ["BoltzTraP2 interpolated the bands from 205 k-points that symmetry leaves distinct, and misses further points near the edges by about 4 meV.", "Each mass is that of one parabolic band with as many electrons and the same conductivity or Seebeck coefficient.", "The values without an axis are for grains of all orientations side by side. In so low a symmetry the axes are the conductivity's principal ones, which are found anew at each doping and temperature.", "While one sign of carrier conducts, the coefficient depends on how the relaxation time changes with energy, and not on its length. The second set of values has scattering in proportion to the density of states, which in doped crystals missed measurements by more, nearly always falling short, and sometimes had the wrong sign.", "Doping only moves the Fermi level in the static crystal's bands, which is crude at 10²¹ per cm³. Phonon drag and polarons are left out, and whether the crystal can be so doped or so heated isn't calculated.", "The remaining notes are on the crystal's structure and ground state.", "The gap in r²SCAN is typically 20 to 30% too narrow, by our tests."], "caution": "The crystal's structure or ground state is in some doubt; see the notes after the results.", "values": {"net_doping_per_cm3": [1e+18, 1e+19, 1e+20, 1e+21], "seebeck_coefficient_microvolt_per_K": {"300 K": [-425, -231, -82, -54], "600 K": [-516, -320, -143, -96], "900 K": [-590, -394, -214, -133]}, "seebeck_coefficient_with_scattering_by_density_of_states_microvolt_per_K": {"300 K": [-379, -188, -54, 57], "600 K": [-462, -266, -89, 48], "900 K": [-514, -317, -128, 16]}, "seebeck_coefficient_by_axis_microvolt_per_K": {"best conducting": {"300 K": [-426, -233, -82, -78], "600 K": [-520, -324, -149, -124], "900 K": [-607, -410, -234, -158]}, "second": {"300 K": [-421, -232, -78, -10], "600 K": [-511, -314, -143, -49], "900 K": [-580, -383, -199, -92]}, "third": {"300 K": [-427, -228, -85, -44], "600 K": [-515, -319, -132, -75], "900 K": [-574, -377, -193, -109]}}, "conductivity_over_relaxation_time_1e18_per_ohm_m_s": {"300 K": [0.048, 0.48, 4.6, 21], "600 K": [0.045, 0.45, 4.2, 21], "900 K": [0.038, 0.38, 3.5, 21]}, "conductivity_over_relaxation_time_by_axis_1e18_per_ohm_m_s": {"best conducting": {"300 K": [0.063, 0.63, 6.1, 34], "600 K": [0.06, 0.59, 5.6, 36], "900 K": [0.052, 0.52, 4.9, 36]}, "second": {"300 K": [0.041, 0.41, 3.9, 15], "600 K": [0.038, 0.38, 3.5, 15], "900 K": [0.031, 0.31, 2.8, 14]}, "third": {"300 K": [0.041, 0.41, 3.7, 13], "600 K": [0.038, 0.37, 3.4, 13], "900 K": [0.03, 0.3, 2.7, 13]}}, "fermi_level_above_the_conduction_band_bottom_eV": {"300 K": [-0.06, 0.0, 0.12, 0.39], "600 K": [-0.18, -0.06, 0.1, 0.36], "900 K": [-0.33, -0.15, 0.05, 0.32]}, "conductivity_mass_in_electron_masses": {"300 K": [0.58, 0.58, 0.62, 1.3], "600 K": [0.62, 0.63, 0.68, 1.3], "900 K": [0.74, 0.75, 0.82, 1.3]}, "seebeck_mass_in_electron_masses": {"300 K": [0.59, 0.58, 0.61, 1.8], "600 K": [0.6, 0.6, 0.61, 1.7], "900 K": [0.71, 0.71, 0.78, 1.7]}, "highest_power_factor_over_relaxation_time_1e10_W_per_m_K2_s": {"300 K": 6.2, "600 K": 20, "900 K": 37}, "doping_at_that_power_factor_per_cm3": {"300 K": 1e+21, "600 K": 1e+21, "900 K": 1e+21}, "seebeck_coefficient_at_that_power_factor_microvolt_per_K": {"300 K": -54, "600 K": -96, "900 K": -133}, "with_a_coefficient_of_at_least_100_microvolt_per_K": {"highest_power_factor_over_relaxation_time_1e10_W_per_m_K2_s": {"300 K": 3.2, "600 K": 8.5}, "doping_at_that_power_factor_per_cm3": {"300 K": 5e+19, "600 K": 1e+20}, "seebeck_coefficient_at_that_power_factor_microvolt_per_K": {"300 K": -117, "600 K": -143}}, "gap_of_these_bands_eV": 6.22}, "structure": {"cell": {"a": 7.269, "b": 9.497, "c": 4.771, "beta": 100.81}, "sites": [["La", "4g", 0, 0.3029, 0], ["Si", "4i", 0.2116, 0, 0.4194], ["O", "2c", 0, 0, 0.5], ["O", "4i", 0.3647, 0, 0.7146], ["O", "8j", 0.2344, 0.1415, 0.2347]], "relaxed_in": "r²SCAN", "starting_structure": "a calculated one from the Alexandria database"}, "ground_state": {"method": "r²SCAN", "program": "dft", "energy_above_hull_meV_per_atom": 62, "magnetic_order": "none"}, "notes_on_the_results": {"notes": ["The bands are r²SCAN's, corrected by a fit to HSE06's own levels at 73 k-points. Near the edges the fit misses a point that is left out of it by about 16 meV, on average.", "The bands have a gap of 6.22 eV, against a gap of 5.09 eV in r²SCAN with spin–orbit coupling. HSE06 places f bands only roughly, so these results would be unreliable if the narrow f bands of La lay near a band edge, which this calculation doesn't tell.", "Within 0.3 eV of their bottom, the conduction bands have minima at Γ (one valley).", "The highest power factor is sought among the dopings of 10¹⁷ to 10²¹ per cm³ that give the coefficient the carriers' own sign, and leave the Fermi level within 0.5 eV of the gap. At 300, 600 and 900 K it is still rising at one of those limits. At 300 and 600 K its coefficient is under 100 μV/K in size, so the carriers' own conduction of heat would leave a poor thermoelectric.", "The remaining notes are on the crystal's structure and ground state.", "The crystal lies 62 meV per atom above another structure of this formula, in space group P4_1."]}, "run_times": {"this_property": ["r²SCAN+SOC single point with band energies, 6 runs (11 atoms, 75 k-points): from 7 s (bands at 5 k-points) to 24 s (bands at 132 k-points) on 16 vCPUs, summing to 86 s.", "Gaussian-process model of a hybrid's correction to the bands, 4 runs: 2 to 4 s each on 4 vCPUs (Intel Xeon), summing to 12 s.", "HSE06+SOC single point with band energies, 3 runs (11 atoms, 36 k-points, light settings): from 48 s (bands at 18 k-points) to 64 s (bands at 23 k-points) on 16 vCPUs (AMD EPYC), summing to 2.9 min.", "BoltzTraP2, band interpolation and Boltzmann transport (11 atoms, 11 bands, 205 irreducible k-points): 12 s on 4 vCPUs (Intel Xeon).", "BoltzTraP2, band interpolation and search for valleys (11 atoms, 11 bands, 205 irreducible k-points): 4 s on 4 vCPUs (Intel Xeon).", "Together these used 71 vCPU-minutes."]}}